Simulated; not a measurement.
{"material": "amorphous Ga₀.₇Ti₀.₃O₁.₆₅ on Ge", "family": "amorphous insulators on silicon, germanium and other cubic channels", "design": {"channel": "Ge", "host": "Ga", "guest": "Ti", "share": 0.3, "nitrogen": 0}, "what": "one cell of amorphous Ga₀.₇Ti₀.₃O₁.₆₅", "formula": "Ga30Ti13O71", "method": "Quenched from the melt with the learned potential PET-MAD, which also gave the vibrations, and relaxed with its cell in r²SCAN (our DFT code). The gap with vibrations is from one snapshot, so its difference from the gap at rest is noisy. A gap is at Γ. It passes over one filled level for every 20 anions, and up to as many empty ones that are spread over fewer than ten atoms. The optical permittivity is from r²SCAN in VASP.", "check_against_measurements": {"summary": "This method failed its check, against internal photoemission from one group on 12 channels and photoemission from seven groups on silicon. Between channels, a change in the insulator's conduction edge over the channel's valence edge was 0.68 eV off (root mean square), where 0.5 was allowed and predicting no change gives 0.70. A change of insulator was 0.69 eV off for electrons, against 0.64, and 0.87 for holes, against 0.92. Without silica, both were about twice as far off as predicting no change. Against internal photoemission, the conduction edges of insulators other than silica lay 0.5 eV too low on silicon, on average, and 0.5 eV too high on germanium. Barriers for holes were 0.7 eV too high on average, and Al₂O₃'s and HfO₂'s on silicon 0.9 to 2.3 eV too high. Nine of the alloy channels weren't compared, SiGe among them. The channel's gap, which the barrier for electrons subtracts, is unchecked, as are the density, the permittivity and the bonds.", "properties": {}}, "caveats": ["By our own rule, a cell is partly crystallised if its cations' strongest Bragg peak is over half a perfect crystal's. Glassy ones have 0.15 to 0.4 of it, and some lie between.", "The hybrid's gaps of these glasses can miss those of real films by about 2 eV either way. Silica's is 9.9 eV against a measured 8.9 (Afanas'ev and Stesmans, 2000)."], "quench_ps": 15.0, "partly_crystallised": false, "density_g_cm3": 4.184, "optical_permittivity_zz": 3.578, "gap_ev": {"r2scan": 3.382, "hse06": 4.503, "dielectric_dependent_pbe0": 5.538, "dielectric_dependent_pbe0_with_vibrations": 5.147}, "cations": {"Ga": {"anions_around": 4.433, "median_bond_angstrom": 1.879}, "Ti": {"anions_around": 5.077, "median_bond_angstrom": 1.894}}, "largest_force_left_ev_angstrom": 0.036, "structure_from_learned_potential": {"lattice_angstrom": [[11.564, 0.0, 0.0], [0.0, 11.564, 0.0], [0.0, 0.0, 11.564]], "sites_fractional": [["Ti", 0.3124, 0.4832, 0.6303], ["Ga", 0.8968, 0.398, 0.7644], ["Ga", 0.7286, 0.8487, 0.9909], ["Ga", 0.8629, 0.8383, 0.2489], ["Ga", 0.6666, 0.5064, 0.385], ["O", 0.4027, 0.486, 0.0881], ["O", 0.2718, 0.098, 0.5536], ["O", 0.4418, 0.0232, 0.214], ["Ga", 0.2016, 0.8546, 0.8885], ["O", 0.3686, 0.1941, 0.7648], ["O", 0.0221, 0.8746, 0.2116], ["O", 0.5576, 0.3573, 0.8358], ["Ga", 0.0865, 0.4885, 0.1257], ["O", 0.9543, 0.9031, 0.6241], ["O", 0.1952, 0.0115, 0.8199], ["O", 0.5292, 0.4427, 0.3145], ["O", 0.6349, 0.5559, 0.7659], ["O", 0.6144, 0.4215, 0.5134], ["O", 0.0641, 0.3415, 0.0472], ["Ga", 0.4669, 0.3757, 0.4486], ["O", 0.2537, 0.728, 0.016], ["Ga", 0.1377, 0.1296, 0.4671], ["Ga", 0.8049, 0.6168, 0.1229], ["Ga", 0.4024, 0.8655, 0.2719], ["O", 0.1746, 0.903, 0.595], ["O", 0.0508, 0.4871, 0.3757], ["Ti", 0.4948, 0.7227, 0.4976], ["O", 0.2887, 0.3094, 0.9622], ["O", 0.048, 0.3278, 0.7995], ["Ga", 0.9263, 0.2745, 0.028], ["O", 0.2424, 0.8656, 0.2238], ["Ti", 0.4729, 0.6446, 0.7681], ["Ga", 0.791, 0.714, 0.5048], ["O", 0.6536, 0.6518, 0.452], ["O", 0.319, 0.4513, 0.4578], ["O", 0.4285, 0.9847, 0.691], ["O", 0.5498, 0.7699, 0.7462], ["Ti", 0.8352, 0.8881, 0.737], ["O", 0.7102, 0.9739, 0.7169], ["Ti", 0.008, 0.8728, 0.4812], ["O", 0.7363, 0.5673, 0.975], ["Ga", 0.0125, 0.6417, 0.3507], ["O", 0.1053, 0.6396, 0.1925], ["Ga", 0.4024, 0.3274, 0.845], ["Ga", 0.3161, 0.351, 0.1183], ["O", 0.8068, 0.7859, 0.8663], ["O", 0.7691, 0.773, 0.1217], ["O", 0.6507, 0.1207, 0.1098], ["O", 0.0588, 0.1324, 0.6185], ["Ga", 0.3214, 0.5774, 0.9657], ["Ga", 0.3703, 0.1174, 0.3278], ["O", 0.4416, 0.7344, 0.3589], ["O", 0.0922, 0.7513, 0.4342], ["O", 0.6982, 0.5226, 0.2109], ["O", 0.4402, 0.1135, 0.9627], ["O", 0.8996, 0.5507, 0.7845], ["Ga", 0.9736, 0.987, 0.9682], ["Ti", 0.2121, 0.7343, 0.6615], ["O", 0.0871, 0.8789, 0.0033], ["O", 0.3516, 0.4827, 0.807], ["O", 0.2096, 0.1143, 0.3038], ["O", 0.0497, 0.0078, 0.4069], ["O", 0.963, 0.1207, 0.053], ["O", 0.9078, 0.6096, 0.4909], ["O", 0.5838, 0.8819, 0.9539], ["Ti", 0.4557, 0.8064, 0.9924], ["O", 0.3683, 0.9642, 0.4045], ["O", 0.3221, 0.7081, 0.7715], ["Ga", 0.1334, 0.9764, 0.2715], ["Ga", 0.5462, 0.4645, 0.1585], ["Ga", 0.5716, 0.9115, 0.679], ["O", 0.5554, 0.8629, 0.5278], ["O", 0.8301, 0.3365, 0.917], ["O", 0.4651, 0.6496, 0.9364], ["O", 0.7822, 0.7486, 0.6591], ["O", 0.2025, 0.4051, 0.2172], ["O", 0.4198, 0.2219, 0.4397], ["Ga", 0.8206, 0.4015, 0.2228], ["Ti", 0.1476, 0.778, 0.1266], ["Ga", 0.0834, 0.289, 0.6388], ["Ti", 0.4945, 0.1262, 0.1021], ["O", 0.4134, 0.2449, 0.1828], ["O", 0.9534, 0.9872, 0.813], ["O", 0.8073, 0.4158, 0.379], ["Ti", 0.6087, 0.4179, 0.6779], ["O", 0.4639, 0.7992, 0.1415], ["O", 0.9504, 0.3708, 0.6079], ["O", 0.1916, 0.5787, 0.6223], ["O", 0.4517, 0.353, 0.6249], ["O", 0.8837, 0.6768, 0.2643], ["O", 0.7434, 0.3613, 0.7111], ["Ga", 0.357, 0.0487, 0.8348], ["Ga", 0.1467, 0.3719, 0.9132], ["Ga", 0.0814, 0.9981, 0.7058], ["Ti", 0.8014, 0.0884, 0.1343], ["O", 0.3513, 0.906, 0.9209], ["O", 0.6241, 0.3719, 0.0551], ["O", 0.8614, 0.8371, 0.4224], ["O", 0.1163, 0.7835, 0.7745], ["O", 0.8388, 0.2583, 0.1656], ["O", 0.8176, 0.9764, 0.0128], ["O", 0.1161, 0.2849, 0.4573], ["Ga", 0.7764, 0.6418, 0.7945], ["Ga", 0.353, 0.2237, 0.6073], ["O", 0.8109, 0.9912, 0.2482], ["O", 0.3436, 0.7803, 0.5616], ["Ga", 0.1876, 0.4029, 0.3784], ["Ti", 0.3348, 0.9408, 0.5581], ["Ga", 0.9282, 0.454, 0.4799], ["Ti", 0.6875, 0.4211, 0.9252], ["O", 0.4521, 0.5848, 0.6115], ["O", 0.1735, 0.5163, 0.9824], ["O", 0.235, 0.3385, 0.6468], ["O", 0.9187, 0.4923, 0.1334]]}, "structure_after_r2scan": {"lattice_angstrom": [[11.172, -0.118, -0.439], [-0.118, 11.847, -0.043], [-0.439, -0.043, 11.563]], "sites_fractional": [["Ti", 0.318, 0.4829, 0.6224], ["Ga", 0.9181, 0.4425, 0.7298], ["Ga", 0.7315, 0.8499, 0.9848], ["Ga", 0.8597, 0.8276, 0.2363], ["Ga", 0.6987, 0.5102, 0.3943], ["O", 0.419, 0.491, 0.1045], ["O", 0.265, 0.1119, 0.5318], ["O", 0.4272, 0.0468, 0.2381], ["Ga", 0.187, 0.864, 0.8565], ["O", 0.3838, 0.1947, 0.7642], ["O", 0.0052, 0.8802, 0.178], ["O", 0.5778, 0.3559, 0.8614], ["Ga", 0.0842, 0.4905, 0.1251], ["O", 0.9243, 0.9422, 0.6062], ["O", 0.1886, 0.0208, 0.8052], ["O", 0.5569, 0.4257, 0.3323], ["O", 0.6327, 0.5697, 0.7578], ["O", 0.6527, 0.433, 0.5396], ["O", 0.0796, 0.3411, 0.0408], ["Ga", 0.4922, 0.371, 0.4605], ["O", 0.2835, 0.739, 0.0514], ["Ga", 0.1145, 0.1373, 0.4494], ["Ga", 0.8109, 0.6024, 0.1327], ["Ga", 0.3899, 0.88, 0.274], ["O", 0.1458, 0.9339, 0.5794], ["O", 0.0585, 0.499, 0.3806], ["Ti", 0.476, 0.7183, 0.4882], ["O", 0.3011, 0.322, 0.9553], ["O", 0.0523, 0.3544, 0.7902], ["Ga", 0.974, 0.2278, 0.0562], ["O", 0.2266, 0.8912, 0.2183], ["Ti", 0.4586, 0.645, 0.7776], ["Ga", 0.7656, 0.7199, 0.4948], ["O", 0.6234, 0.65, 0.4443], ["O", 0.3333, 0.4384, 0.4544], ["O", 0.4172, 0.9858, 0.6898], ["O", 0.533, 0.7702, 0.7549], ["Ti", 0.8278, 0.8846, 0.7307], ["O", 0.6998, 0.9686, 0.728], ["Ti", 0.9951, 0.8885, 0.4823], ["O", 0.7676, 0.5412, 0.9698], ["Ga", 0.9833, 0.6351, 0.3918], ["O", 0.1062, 0.6423, 0.164], ["Ga", 0.4144, 0.3308, 0.8428], ["Ga", 0.3196, 0.3615, 0.1156], ["O", 0.8048, 0.7835, 0.8652], ["O", 0.7701, 0.7574, 0.1056], ["O", 0.6415, 0.125, 0.1203], ["O", 0.0457, 0.1492, 0.6039], ["Ga", 0.3331, 0.5976, 0.0144], ["Ga", 0.3568, 0.1113, 0.3634], ["O", 0.4041, 0.7414, 0.3509], ["O", 0.0647, 0.7418, 0.4861], ["O", 0.6915, 0.5528, 0.2246], ["O", 0.4142, 0.104, 0.9785], ["O", 0.9183, 0.5841, 0.7749], ["Ga", 0.9825, 0.9716, 0.976], ["Ti", 0.1896, 0.7155, 0.6391], ["O", 0.0895, 0.8544, 0.9788], ["O", 0.3691, 0.4744, 0.7858], ["O", 0.1974, 0.128, 0.3023], ["O", 0.0307, 0.0082, 0.382], ["O", 0.0429, 0.0862, 0.0773], ["O", 0.8468, 0.5835, 0.4648], ["O", 0.5812, 0.8888, 0.9511], ["Ti", 0.4519, 0.8195, 0.002], ["O", 0.3618, 0.9607, 0.4164], ["O", 0.3027, 0.6903, 0.7634], ["Ga", 0.1069, 0.0046, 0.232], ["Ga", 0.5652, 0.4548, 0.1772], ["Ga", 0.5573, 0.9023, 0.6815], ["O", 0.5494, 0.8489, 0.532], ["O", 0.84, 0.2762, 0.965], ["O", 0.4653, 0.6606, 0.947], ["O", 0.7839, 0.7623, 0.6434], ["O", 0.2105, 0.4146, 0.216], ["O", 0.4403, 0.2194, 0.4564], ["Ga", 0.815, 0.3567, 0.1978], ["Ti", 0.1449, 0.7804, 0.1214], ["Ga", 0.084, 0.2941, 0.6452], ["Ti", 0.4784, 0.1316, 0.1192], ["O", 0.4353, 0.2696, 0.1719], ["O", 0.9538, 0.9851, 0.8171], ["O", 0.8065, 0.3785, 0.3538], ["Ti", 0.6248, 0.4287, 0.6928], ["O", 0.4781, 0.8474, 0.1512], ["O", 0.9529, 0.379, 0.5908], ["O", 0.1802, 0.5596, 0.6076], ["O", 0.4717, 0.3573, 0.6295], ["O", 0.9066, 0.6772, 0.2562], ["O", 0.7698, 0.3846, 0.767], ["Ga", 0.3563, 0.0505, 0.8334], ["Ga", 0.1563, 0.3877, 0.9118], ["Ga", 0.0577, 0.0202, 0.6959], ["Ti", 0.7877, 0.0743, 0.143], ["O", 0.3439, 0.898, 0.9016], ["O", 0.6744, 0.3662, 0.0981], ["O", 0.8517, 0.8256, 0.4097], ["O", 0.1008, 0.7866, 0.7409], ["O", 0.8819, 0.2136, 0.1864], ["O", 0.8227, 0.9841, 0.0131], ["O", 0.0827, 0.2916, 0.42], ["Ga", 0.7811, 0.6303, 0.83], ["Ga", 0.3626, 0.2249, 0.6057], ["O", 0.7853, 0.9686, 0.2435], ["O", 0.3145, 0.7882, 0.5617], ["Ga", 0.1919, 0.4067, 0.3722], ["Ti", 0.3084, 0.9445, 0.5604], ["Ga", 0.9506, 0.3926, 0.4354], ["Ti", 0.7283, 0.3814, 0.9416], ["O", 0.4367, 0.5956, 0.6024], ["O", 0.1858, 0.5229, 0.9886], ["O", 0.2386, 0.331, 0.6272], ["O", 0.9187, 0.4703, 0.1475]]}, "run_times": ["r²SCAN and HSE06 on the channel's crystal in our DFT code (8 atoms): 44 s on 16 vCPUs (Intel Xeon).", "melt, quench and vibrations of the glass with PET-MAD, 6 runs (114 atoms): 1,312 to 3,942 s each on 4 vCPUs (AMD EPYC, Intel Xeon).", "r²SCAN relaxation of the glass in our DFT code, 6 runs (114 atoms): 257 to 960 s each on 16 vCPUs (AMD EPYC, Intel Xeon).", "levels of the glass in our DFT code, once with HSE06 and twice with dielectric-dependent PBE0, 6 runs (114 atoms): 387 to 901 s each on 16 vCPUs (AMD EPYC, Intel Xeon).", "melt and quench of the insulator on the channel with PET-MAD, 10 runs (247 atoms): 592 to 2,670 s each on 16 vCPUs (AMD EPYC, Intel Xeon).", "r²SCAN relaxation of the stack in our DFT code, 10 runs (247 atoms): 220 to 1,071 s each on 16 vCPUs (AMD EPYC, Intel Xeon)."]}